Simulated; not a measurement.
{"formula": "TiCo2", "space_group": "Fd-3m", "property": "dilute substitutional solute", "of": {"solute": "Al"}, "method": {"name": "r²SCAN supercell, relaxed in a fixed cell and corrected for its strain", "program": "dft", "known_error": "In pure non-magnetic metals, plain r²SCAN missed 22 measured heats of solution by 0.13 eV on average and up to 0.5, 32 changes of volume by 0.6 Å³ and up to 3.8, with transition metals' the worst, and 18 bindings with a vacancy by 0.07 eV and up to 0.2, and all three heats at saturation were 0.3 to 0.7 eV too high; no compound was checked; no magnet was checked in this functional."}, "notes": ["The remaining notes are on the crystal's structure and ground state.", "r²SCAN puts the magnetic metals Cr, Fe and Co too low in energy beside many of their compounds, so one that has been made can seem unstable, most of all where that element is among its competing phases.", "r²SCAN can give a metal moments that are too large, or that the real one lacks, and can choose the wrong order."], "structure": {"origin_choice": 2, "cell": {"a": 6.688}, "sites": [["Ti", "8a", 0.125, 0.125, 0.125], ["Co", "16d", 0.5, 0.5, 0.5]], "relaxed_in": "r²SCAN", "starting_structure": "a measured one from the Crystallography Open Database"}, "values": {"replaces": "Ti", "heat_of_solution_from_its_element_eV": -1.12, "chemical_potential_of_the_replaced_atom_for_that_heat_from_its_element_eV": -0.82, "heat_of_solution_at_saturation_eV": 0.48, "change_of_volume_Å3_per_solute_atom": -1.8}, "ground_state": {"method": "r²SCAN", "program": "dft", "energy_above_hull_meV_per_atom": 48, "magnetic_order": "ferrimagnetic"}, "notes_on_the_results": {"notes": ["One atom of Al took the place of one of Ti or Co in a ferrimagnetic supercell of 48 atoms that repeats every 9.5 Å, and the atoms were relaxed in the fixed cell. Each of two unlike sites was calculated.", "Its heat of solution on Ti is −1.12 eV, counted from fcc Al (space group Fm-3m), so dissolving it gives off heat. By these energies the host lies above a mixture of other phases, and so can't grow in equilibrium. The conditions that those would set stand in for its growth, with a chemical potential, counted from the element at 0 K, of −0.82 eV for Ti. The heat would be −0.53 eV on Co. At saturation the heat on Ti is 0.48 eV, with chemical potentials, counted from the elements at 0 K, of −1.60 eV for Al and −0.82 eV for Ti, in equilibrium with solid TiCo from the Materials Project and solid Co₂TiAl from the Materials Project. The higher the heat at saturation, the less dissolves. The host lies 48 meV per atom above its competing phases of other formulas, and is taken as level with them for the chemical potentials, which is a convention: setting them by the host and some of those phases could move a heat by many times that much.", "With the Al on Ti, relaxing moves the nearest atoms: 12 Co by under 0.01 Å; 4 Ti by 0.05 Å inwards. The Al stays on the site, and as nearest neighbours has 12 Co at 2.77 Å and 4 Ti at 2.84 Å. By the cell's stress and the host's bulk modulus, each atom of Al would shrink the crystal by 1.8 Å³, or 14% of a mean atom's volume. The Al has next to no moment. It changes the crystal's net moment by +0.82 μB.", "On Co the Al would change the volume by +2.9 Å³, and has 6 Co at 2.39 Å and 6 Ti at 2.81 Å.", "No site between the atoms was calculated. Each cell was relaxed again after the Al had been pushed 0.3 Å off its place, so that no symmetry could hold it. That gained no more than 0.02 eV. A lower form may still have been missed. Zero-point motion and the entropy of vibrations are left out."]}, "run_times": {"this_property": ["Choice of a supercell: 3 s on 16 vCPUs (Intel Xeon).", "r²SCAN single point, 3 runs (6 atoms, 12×12×12 k-mesh, spin-polarised): 12 to 15 s each on 4 vCPUs (AMD EPYC), summing to 40 s.", "r²SCAN single point, 2 runs (48 atoms, 6×6×6 k-mesh, spin-polarised): 60 to 88 s each on 16 vCPUs (AMD EPYC).", "r²SCAN relaxation in a fixed cell, 6 runs (48 atoms, 3×3×3 k-mesh, spin-polarised): from 28 s (4 steps) to 2.3 min (5 steps) on 16 vCPUs (AMD EPYC), summing to 7.2 min.", "Together these used 2.6 vCPU-hours.", "Its runs, timed or not, include those on the perfect crystal, but not any shared ones behind its elements' energies and its competing phases."]}}